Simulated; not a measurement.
{"formula": "K3Ca2US6", "space_group": "C2/m", "property": "orbital make-up of the electronic states", "method": {"name": "r²SCAN+rVV10, with Löwdin's projections of the states", "program": "our DFT code", "known_error": "In our tests on 61 crystals, our DFT code and VASP agreed within 0.05 eV on a centre and 1 point on a share nine times in ten, but another choice of orbitals often changes a share by 10 to 60% of itself, and typically moves a centre by 0.1 eV, or by 0.3 for an early metal's d and 0.7 for a metal's p."}, "notes": ["Our DFT code projects the states on free atoms' orbitals, made orthogonal by Löwdin's method, and our own script averages over energy, so counts and shares are approximate.", "A shell's centre is the mean energy of the middle 80% of its filled states, over all its element's atoms, and its marks are the means around their 10% and 90% points. Its count includes its share of the bonds, so a formally empty shell has one too.", "Energies are from the valence-band top, and states are counted down to −12 eV, or −17 for K 3p, U 6d and S 3p. A shell may have gaps between its marks, so its centre is a mean and needn't be a level. Weight in a distant band can pull a mark far out, and the centre too.", "In reality the 5f states of U are much changed by spin–orbit coupling and by correlation, which are left out, so their figures are only a rough guide.", "The shares of the highest filled and the lowest empty state are means over any states that are degenerate with them. Those within 0.3 eV can differ, since a flatter band nearby can outweigh that state.", "The rest of the states lies in shells that aren't named, such as most elements' outer s, or in no orbital, as between the atoms. Most metals' empty p shells aren't projected on, so their neighbours' counts and shares take in part of that weight.", "The empty d shell of Ca is projected on for the shares, and not for the counts.", "The d shells of Ca and U are wide enough to take in part of the neighbours' states, so their weight in the filled states can be too high.", "The remaining notes are on the crystal's structure and ground state.", "A partly filled 5f shell has several states in r²SCAN, and a calculation can end in one that is up to 0.1 eV per atom above the lowest, with another gap and another ranking of the magnetic orders.", "The ground state's moments on uranium are the spins alone, without the orbital moments that spin–orbit coupling brings. The real moments on uranium, and their order, may be quite different, or they may vanish.", "r²SCAN puts the filled 5f levels of uranium too high and the empty ones too low, so the real gap may be much wider than r²SCAN's.", "With spin–orbit coupling a gap in r²SCAN+rVV10 is usually too narrow, so it needn't be nearer the real one than the gap without.", "r²SCAN+rVV10 can choose the wrong magnetic order, or give one to a crystal that really has none."], "caution": "The crystal's structure or ground state is in some doubt; see the notes after the results.", "values": {"filled_shells": {"K 3p": {"electrons_per_atom": 6.0, "centre_eV": -13.12, "lower_mark_eV": -13.3, "upper_mark_eV": -12.8}, "U 6d": {"electrons_per_atom": 2.7, "centre_eV": null, "lower_mark_eV": null, "upper_mark_eV": -2.0}, "U 5f": {"electrons_per_atom": 2.8, "centre_eV": -0.84, "lower_mark_eV": -1.8, "upper_mark_eV": 0.0}, "S 3p": {"electrons_per_atom": 5.0, "centre_eV": -1.72, "lower_mark_eV": -2.8, "upper_mark_eV": -0.9}}, "shares_within_0.3_eV_of_the_valence_band_top_percent": {"U 5f": 99}, "shares_within_0.3_eV_of_the_conduction_band_bottom_percent": {"U 5f": 70, "S 3p": 22, "Ca 3d": 3, "the rest": 5}, "shares_of_the_highest_filled_state_percent": {"U 5f": 100}, "shares_of_the_lowest_empty_state_percent": {"U 5f": 75, "S 3p": 14, "Ca 3d": 4, "the rest": 6}, "other_spins_edge_below_the_valence_band_top_eV": 0.72, "other_spins_edge_above_the_conduction_band_bottom_eV": 0.39, "top_and_bottom_have_opposite_spins": false}, "structure": {"cell": {"a": 7.046, "b": 12.196, "c": 7.603, "beta": 107.99}, "sites": [["K", "2a", 0, 0, 0], ["K", "4g", 0, 0.3278, 0], ["Ca", "4h", 0, 0.1662, 0.5], ["U", "2d", 0, 0.5, 0.5], ["S", "4i", 0.2577, 0, 0.7051], ["S", "8j", 0.2241, 0.3439, 0.704]], "relaxed_in": "r²SCAN+rVV10", "starting_structure": "a calculated one from the Alexandria database"}, "ground_state": {"method": "r²SCAN+rVV10", "program": "our DFT code", "energy_above_hull_meV_per_atom": 0, "magnetic_order": "ferromagnetic", "kind_of_order_is_decided_in_this_method": false}, "notes_on_the_results": {"notes": ["Part of U 6d lies far down, among the s bands, which pull its lower mark down to −11.5 eV, and can pull its centre too, which comes out at −4.19 eV, so neither is given as a value.", "The highest energy at which K 3p holds most of the states is −12.97 eV, and the next band begins 0.80 eV above that.", "The remaining notes are on the crystal's structure and ground state.", "The magnetic order is undecided, since the lowest states are too close to rank with confidence. The spins lie 7.0 Å or more apart and hardly couple, so they would be paramagnetic at all but the lowest temperatures."]}, "run_times": {"this_property": ["Our DFT code, r²SCAN+rVV10 single point with density of states, 2 runs (12 atoms, 100 k-points, 800-point k-mesh for the density of states, spin-polarised): 64 to 80 s each on 16 vCPUs (Intel Xeon).", "Of these, the runs added for the analysis of the shells (methods run: r²SCAN+rVV10) used 21 vCPU-minutes.", "Of these, the runs added for the analysis of the band edges (methods run: r²SCAN+rVV10) used 17 vCPU-minutes.", "A calculation may also rest on runs that weren't added for it."]}}